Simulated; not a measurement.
{"title": "The residual resistivity of Os2Al3 (Os2Al3 type) with vacancies on sites of Os, 6.0 for each 100 of all its sites, which is 15% of its Os sites", "composition, at.%": {"Al": 63.8, "Os": 36.2}, "the perfect crystal": "Os2Al3 (Os2Al3 type), I4/mmm (139)", "series": ["The residual resistivity of Os2Al3 (Os2Al3 type) with vacancies on sites of Os", "The residual resistivity of Os2Al3 (Os2Al3 type) with defects, about 6 for each 100 of all the crystal's sites", "The residual resistivity of aluminides with vacancies on sites of the other element, about 6 for each 100 of all the crystal's sites"], "method": "The Kubo–Greenwood formula, summed by our own script on the levels and velocities of plane-wave PAW DFT in VASP 6.6.1, in r²SCAN, PBEsol and LDA, all on structures that PBEsol relaxed at 400 eV on 2×2×2 k-points. Each method has one self-consistent run on each cell, on 8 other inequivalent k-points, at 400 eV, with a Gaussian smearing of 0.1 eV and the PBE PAW datasets Al and Os. The runs have no spin, and no moments were tried. A periodic cell conducts perfectly by itself, so each one's conductivity, as a mean over directions, was summed with an added scattering rate η of 0.1 to 0.5 eV (a Lorentzian's half width), and fitted to 1/(ρ + aη) + cη. The result is the cells' mean ρ, and the extrapolation is our own. The atoms are at rest, so it leaves out phonons, as well as grain boundaries, surfaces, spin–orbit coupling and localisation beyond the cell.", "structures found by": "Three supercells of different shapes each had 120 Al and 80 Os sites. In each, 12 random Os atoms were taken out. Each cell was shaken and relaxed on the learned potential PET-MAD, and PBEsol then relaxed its atoms and its cell. The disorder is frozen in, and wasn't annealed. We didn't calculate whether the crystal would hold so much, or would hold it in this form, so a real film may instead have other defects, clusters or a second phase.", "our tests": "We compared about 680 of our results with about 3 defects for each 100 sites, in PBEsol, with the dilute limit by another method and program, which they needn't match exactly. In hosts with ample carriers, about 530 defects with no spin gave a median of 0.99 times that limit, with four fifths between 0.78 and 1.22 times, and all between 0.3 and 2.5. Another 70 weak scatterers, whose limit is under 5 µΩ·cm, gave 0.8 to 2.3 times, and 34 that were run with spin 0.2 to 1.9. In semimetals and other hosts with few carriers, 46 gave 0.1 to 3.3 times. That leaves out the cases that we call unresolved and ten whose guests lay in another place, and no larger amount was compared. The functionals share these errors, so their spread is no bound on them.", "lab check": "This method narrowly passed its lab check on crystals. r²SCAN (or PBEsol, for three with moments) was off by a factor of 1.32 on average, where our limit for passing is 1.35, against the measured residual resistivities of 21 crystals with 2 to 26% of vacancies or solutes. It gave 0.6 to 1.3 times the measured value, but 3.5 times for one nitride whose perfect crystal is unstable. It put in the right order all ten pairs that differ only in amount, and whose measured values differ by over 20%. None had interstitials or exchanged atoms, and none was of NiAl, TiN, Ru, Mo, Rh or Ir.", "doubts": ["Spin–orbit coupling, which these values lack, raised the resistivity of a lone defect of their sort by 53% in our other runs."], "results": {"r²SCAN": {"the residual resistivity, in µΩ·cm": 158, "the same from each cell alone, µΩ·cm": [175, 139, 161], "the same from η of 0.2 to 0.6 eV, µΩ·cm": 165, "the same for the perfect crystal, which should give zero, µΩ·cm": 2.3, "states at the Fermi level, per eV and atom": 0.3}, "PBEsol": {"the residual resistivity, in µΩ·cm": 156, "the same from each cell alone, µΩ·cm": [174, 137, 157], "the same from η of 0.2 to 0.6 eV, µΩ·cm": 162, "the same for the perfect crystal, which should give zero, µΩ·cm": 1.8, "states at the Fermi level, per eV and atom": 0.33, "the perfect crystal's states there": 0.36}, "LDA": {"the residual resistivity, in µΩ·cm": 155, "the same from each cell alone, µΩ·cm": [174, 136, 156], "the same from η of 0.2 to 0.6 eV, µΩ·cm": 161, "the same for the perfect crystal, which should give zero, µΩ·cm": 1.8, "states at the Fermi level, per eV and atom": 0.33, "the perfect crystal's states there": 0.35}}, "the methods' range, as % of their mean": 2, "the resistivity over the number of defects for each 100 of all the sites, µΩ·cm": {"r²SCAN": 26, "PBEsol": 26, "LDA": 26}, "each element's rough share of the states at the Fermi level within the atoms' spheres, in r²SCAN, %": {"Al": 12, "Os": 88}, "the relaxed cells, in PBEsol": {"density, g/cm³": 9.93, "the perfect crystal's density, g/cm³": 11.2, "swelling over the perfect crystal with as many sites, % by volume (unsure by 0.5 points or more)": -0.8, "the largest principal strain of any cell against the perfect crystal, at equal volumes, % (unsure by up to 2 points)": 0.8, "rms move of the atoms from their sites, Å": 0.11, "shortest and typical distance from an atom of the first element to the nearest of the second, Å": {"Os–Os": [2.76, 3.01], "Os–Al": [2.43, 2.51], "Al–Al": [2.52, 2.68]}}, "the first cell": {"vectors, Å": [[6.144, 12.332, -0.005], [-12.323, 6.183, -0.003], [0.0, -0.006, 14.25]], "atoms, Å": [["Al", -6.17, 18.45, 14.22], ["Al", -0.01, 0.09, 2.74], ["Al", -6.17, 18.49, 11.45], ["Al", -6.14, 3.12, 14.18], ["Al", -0.03, 15.33, 2.63], ["Al", -6.14, 3.1, 11.44], ["Al", -3.09, 3.14, 14.2], ["Al", -3.07, 3.01, 2.76], ["Al", -3.03, 3.16, 11.42], ["Al", -1.54, 1.53, 7.22], ["Al", -1.55, 1.53, 9.96], ["Al", -1.35, 1.72, 4.62], ["Al", -0.03, 3.1, 14.2], ["Al", -0.19, 2.88, 2.55], ["Al", 0.03, 3.14, 11.43], ["Al", -9.25, 6.11, 14.22], ["Al", -9.16, 6.23, 2.76], ["Al", -9.27, 6.16, 11.45], ["Al", -7.69, 4.62, 7.12], ["Al", -7.7, 4.65, 9.93], ["Al", -7.64, 4.58, 4.38], ["Al", -6.17, 6.13, 14.24], ["Al", -6.19, 6.24, 2.76], ["Al", -6.14, 6.21, 11.42], ["Al", -4.65, 4.63, 7.15], ["Al", -4.58, 4.68, 9.94], ["Al", -4.69, 4.56, 4.35], ["Al", -3.09, 6.14, 14.24], ["Al", -3.11, 6.15, 2.84], ["Al", -3.02, 6.28, 11.48], ["Al", -1.48, 4.63, 7.13], ["Al", -1.44, 4.8, 9.88], ["Al", -1.54, 4.52, 4.36], ["Al", 0.02, 6.11, 0.14], ["Al", -0.06, 6.13, 2.86], ["Al", 0.04, 6.39, 11.7], ["Al", 1.44, 4.52, 7.03], ["Al", 1.51, 4.82, 9.85], ["Al", 1.44, 4.43, 4.3], ["Al", 3.05, 6.12, 0.08], ["Al", -9.24, 12.28, 2.84], ["Al", 2.89, 6.31, 11.7], ["Al", -10.78, 7.73, 7.14], ["Al", -10.79, 7.7, 9.93], ["Al", -10.8, 7.75, 4.39], ["Al", -9.24, 9.3, 14.23], ["Al", -9.14, 9.17, 2.77], ["Al", -9.33, 9.33, 11.43], ["Al", -7.75, 7.69, 7.18], ["Al", -7.73, 7.75, 9.92], ["Al", -7.68, 7.71, 4.48], ["Al", -6.19, 9.3, 14.21], ["Al", -6.18, 9.18, 2.74], ["Al", -6.17, 9.29, 11.41], ["Al", -4.61, 7.69, 7.14], ["Al", -4.56, 7.79, 9.84], ["Al", -4.56, 7.8, 4.42], ["Al", -3.08, 9.29, 0.01], ["Al", -3.12, 9.3, 2.69], ["Al", -2.94, 9.1, 11.66], ["Al", -1.49, 7.57, 7.07], ["Al", -1.58, 7.86, 9.61], ["Al", -1.67, 7.83, 4.4], ["Al", 0.02, 9.3, 0.08], ["Al", -0.04, 9.33, 2.84], ["Al", -0.05, 9.11, 11.52], ["Al", 1.61, 7.7, 7.0], ["Al", 1.37, 7.57, 9.64], ["Al", 1.53, 7.75, 4.27], ["Al", 3.05, 9.27, 0.01], ["Al", 3.13, 9.27, 2.83], ["Al", 3.0, 9.13, 11.49], ["Al", -7.77, 10.91, 7.17], ["Al", -7.81, 10.87, 9.89], ["Al", -7.58, 10.84, 4.4], ["Al", -6.15, 12.31, 14.19], ["Al", -6.17, 12.35, 2.66], ["Al", -6.16, 12.31, 11.41], ["Al", -4.67, 10.87, 7.12], ["Al", -4.51, 10.69, 9.86], ["Al", -4.64, 10.79, 4.45], ["Al", -3.12, 12.31, 14.2], ["Al", -3.1, 12.35, 2.81], ["Al", -3.06, 12.29, 11.42], ["Al", -1.51, 10.9, 7.07], ["Al", -1.6, 10.66, 9.8], ["Al", -1.61, 10.78, 4.42], ["Al", 0.02, 12.31, 14.2], ["Al", -0.02, 12.41, 2.66], ["Al", -0.02, 12.31, 11.42], ["Al", 1.6, 10.89, 7.06], ["Al", 1.49, 10.71, 9.93], ["Al", 1.53, 10.89, 4.34], ["Al", 3.07, 12.28, 14.21], ["Al", 3.15, 12.47, 2.76], ["Al", 3.04, 12.28, 11.44], ["Al", 4.58, 10.78, 7.14], ["Al", 4.59, 10.73, 9.93], ["Al", 4.65, 10.85, 4.31], ["Al", -7.76, 13.82, 7.12], ["Al", -7.83, 13.81, 9.84], ["Al", -7.63, 13.78, 4.41], ["Al", -6.16, 15.45, 0.0], ["Al", -6.18, 15.39, 2.79], ["Al", -6.22, 15.37, 11.43], ["Al", -4.66, 13.9, 7.14], ["Al", -4.6, 13.89, 9.92], ["Al", -4.73, 13.8, 4.4], ["Al", -3.12, 15.45, 14.22], ["Al", -3.08, 15.37, 2.82], ["Al", -3.09, 15.43, 11.45], ["Al", -1.56, 13.93, 7.19], ["Al", -1.58, 13.88, 9.93], ["Al", -1.42, 13.87, 4.43], ["Al", 1.59, 13.86, 7.22], ["Al", 1.58, 13.9, 9.95], ["Al", 1.42, 13.88, 4.41], ["Al", -4.62, 16.94, 7.14], ["Al", -4.67, 16.94, 9.91], ["Al", -4.63, 16.98, 4.3], ["Os", -12.29, 6.18, 5.69], ["Os", 6.13, 12.32, 8.66], ["Os", -6.14, 3.08, 8.66], ["Os", -3.15, 3.07, 5.67], ["Os", -3.03, 3.13, 8.67], ["Os", -1.54, 1.55, 12.68], ["Os", 0.01, 3.11, 8.7], ["Os", -9.24, 6.15, 5.65], ["Os", -9.25, 6.17, 8.67], ["Os", -7.69, 4.66, 12.71], ["Os", -7.7, 4.62, 1.5], ["Os", -6.14, 6.16, 5.64], ["Os", -6.16, 6.17, 8.65], ["Os", -4.6, 4.67, 12.68], ["Os", -4.63, 4.62, 1.52], ["Os", -3.08, 6.14, 5.61], ["Os", -3.07, 6.2, 8.59], ["Os", -1.5, 4.71, 12.72], ["Os", -1.58, 4.63, 1.5], ["Os", 0.01, 6.14, 5.52], ["Os", 1.5, 4.66, 12.82], ["Os", 1.51, 4.55, 1.61], ["Os", 3.0, 6.11, 5.55], ["Os", -10.79, 7.72, 12.76], ["Os", -10.74, 7.71, 1.44], ["Os", -9.22, 9.28, 5.63], ["Os", -9.32, 9.31, 8.66], ["Os", -7.73, 7.74, 12.67], ["Os", -6.14, 9.27, 5.73], ["Os", -6.18, 9.29, 8.6], ["Os", -4.66, 7.72, 12.79], ["Os", -4.6, 7.71, 1.45], ["Os", -1.53, 7.72, 1.52], ["Os", 0.0, 9.27, 5.61], ["Os", 0.01, 9.3, 8.38], ["Os", 1.52, 7.71, 1.6], ["Os", 3.1, 9.26, 5.56], ["Os", 3.01, 9.2, 8.62], ["Os", -7.75, 10.82, 12.7], ["Os", -7.7, 10.77, 1.5], ["Os", -6.16, 12.34, 8.69], ["Os", -4.6, 10.76, 12.68], ["Os", -4.65, 10.8, 1.46], ["Os", -3.07, 12.37, 5.65], ["Os", -3.08, 12.32, 8.6], ["Os", -1.51, 10.76, 12.76], ["Os", -1.55, 10.82, 1.49], ["Os", -0.01, 12.35, 8.67], ["Os", 1.49, 10.72, 12.7], ["Os", 1.56, 10.82, 1.55], ["Os", 3.1, 12.41, 5.59], ["Os", 3.06, 12.3, 8.68], ["Os", 4.58, 10.76, 12.71], ["Os", 4.62, 10.82, 1.53], ["Os", -7.72, 13.87, 12.77], ["Os", -7.76, 13.88, 1.47], ["Os", -6.18, 15.43, 5.62], ["Os", -6.21, 15.37, 8.63], ["Os", -4.63, 13.86, 12.69], ["Os", -4.63, 13.88, 1.48], ["Os", -3.09, 15.38, 5.59], ["Os", -3.08, 15.43, 8.64], ["Os", -1.54, 13.87, 12.69], ["Os", -1.6, 13.87, 1.38], ["Os", 1.56, 13.88, 12.68], ["Os", 1.57, 13.88, 1.39], ["Os", -4.66, 16.94, 12.7], ["Os", -4.62, 16.98, 1.55]]}, "run_times": ["relaxations with the learned potential PET-MAD, and not DFT, 4 runs (188 to 200 atoms): 16 to 34 s each on 4 vCPUs (AMD EPYC, Intel Xeon).", "PBEsol relaxation, in VASP, 4 runs (188 to 200 atoms): 738 to 1,513 s each on 32 vCPUs (AMD EPYC, Intel Xeon).", "r²SCAN single point with optical matrix elements, in VASP, 6 runs (188 to 200 atoms): 1,021 to 2,327 s each on 32 vCPUs (AMD EPYC, Intel Xeon).", "PBEsol single point with optical matrix elements, in VASP, 6 runs (188 to 200 atoms): 587 to 1,374 s each on 32 vCPUs (AMD EPYC, Intel Xeon).", "LDA single point with optical matrix elements, in VASP, 6 runs (188 to 200 atoms): 1,119 to 1,605 s each on 32 vCPUs (AMD EPYC)."]}